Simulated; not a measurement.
{"material": "amorphous Ge₁₅Se₆₇Te₁₈", "family": "infrared chalcogenide glasses", "design": {"base": "Se", "second": "Te", "second_percent": 18, "third": "Ge", "third_percent": 15, "fourth": null, "fourth_percent": 0}, "nominal_atomic_percent": {"Ge": 15.0, "Se": 67.0, "Te": 18.0}, "method": "One cell of this glass, which learned potentials quenched from the melt and DFT then relaxed. One cell's values scatter about the glass's. The melts were cooled under a load, which was chosen to bring six trial glasses near their measured densities. So fast a quench leaves more disorder than a real glass has, and the composition may really crystallise or unmix. VASP then calculated the cells in r²SCAN+rVV10 at one k-point, without spin. A cell counts as relaxed if no force is over 0.15 eV/Å. A learned potential proposes how the ions follow a strain or a field, and directions in which it slides are pinned. That can leave one cell's modulus a fifth too high. The moduli are Voigt's averages, an upper bound. Neighbours are counted within 0.4 Å of the sum of their covalent radii but not across four-membered rings, and their means are over the atoms. The mean bond length averages each kind of bond's median. The formation energy is from the elements' crystals and molecules, whose runs had their own cutoff and k-meshes, with no correction. The electrons' responses are plain r²SCAN's. The spectrum is of independent electrons on a finer mesh, with the empty bands raised by HSE06's shift. Tauc's line is fitted where α is 100,000 to 400,000 per cm. The index is at 1550 nm, from that spectrum alone. The index leaves out the defects' absorption, below the Tauc gap or under 0.25 eV in r²SCAN. A nearly gapless cell's index can be a fifth from the others'.", "check_against_measurements": {"summary": "Against measurements on chalcogenide films and glasses, this method's mean error, and its root-mean-square error in a change, were: density 3% low and 4% (32 cases, and 1 with no value); Young's modulus 14% low and 20% (32 cases); index 7% high and 11% (18 cases); dielectric constant κ 4% high and 24% (8 cases, and 2 with no value); Tauc gap 22% low and 29% (27 cases). Over amorphous materials of all sorts, they were 1% high and 2% for 50 bond lengths, and 1% high and 13% for 53 coordination numbers. Between like materials the Tauc gap did no better than predicting no change. There were too few cases to judge dielectric constant κ. No formation energy or thermal conductivity was compared.", "properties": {"density": {"bar": "met", "least_change_taken_as_resolved": "10%"}, "Young's modulus": {"bar": "missed, with an error in a change of 20%, against a bar of 13% and 44% for predicting no change", "least_change_taken_as_resolved": "22%"}, "refractive index": {"bar": "missed, with an error in a change of 11%, against a bar of 3.5% and 22% for predicting no change", "least_change_taken_as_resolved": "13%"}, "mean bond length": {"bar": "missed, with an error in a change of 2.7% among films, against a bar of 2% and 22% for predicting no change", "least_change_taken_as_resolved": "4%"}, "mean coordination number": {"bar": "missed, with an error in a change of 13% (15% among films), against a bar of 10% and 69% for predicting no change", "least_change_taken_as_resolved": "17%"}}, "failed": {"Tauc gap, between like materials": "an error in a change of 29%, against a bar of 9% and 24% for predicting no change"}}, "atoms_in_the_cell": {"Ge": 15, "Se": 67, "Te": 18}, "density_g_per_cm3": 4.524, "youngs_modulus_gpa": 15.911, "mean_coordination": 2.32, "mean_bond_length_angstrom": 2.441, "formation_energy_ev_per_atom": -0.04, "bulk_modulus_gpa": 13.04, "shear_modulus_gpa": 6.135, "failures": [], "structure_from_the_learned_potential": {"cubic_cell_side_angstrom": 14.76, "positions_angstrom": {"Ge": [[1.735, 4.535, 14.019], [10.015, 10.976, 9.895], [9.654, 3.096, 7.749], [12.195, 12.59, 12.606], [7.137, 8.979, 9.116], [4.837, 6.438, 8.009], [4.964, 14.333, 14.32], [10.096, 6.259, 14.256], [7.139, 3.999, 5.064], [11.851, 5.977, 6.426], [2.262, 11.627, 9.336], [7.829, 5.714, 2.242], [3.295, 13.364, 6.92], [6.505, 11.773, 1.629], [11.276, 6.172, 2.703]], "Se": [[0.855, 3.166, 2.571], [11.809, 2.046, 7.83], [14.309, 0.828, 12.672], [13.344, 11.511, 14.424], [3.271, 2.771, 5.242], [5.248, 2.771, 3.918], [5.374, 14.289, 6.545], [8.799, 13.579, 5.39], [5.246, 4.467, 14.595], [0.597, 3.774, 12.074], [3.393, 10.749, 11.206], [4.781, 11.796, 3.27], [1.946, 4.42, 4.346], [0.203, 4.846, 1.115], [12.602, 7.878, 1.64], [11.109, 4.657, 0.878], [5.689, 6.302, 3.11], [10.557, 1.141, 1.785], [3.383, 2.999, 0.043], [11.77, 7.233, 11.1], [2.062, 9.94, 4.913], [14.101, 8.75, 6.379], [9.746, 5.469, 7.42], [0.569, 5.914, 11.05], [9.28, 7.137, 3.477], [3.582, 11.029, 7.488], [3.183, 7.896, 4.75], [4.265, 7.01, 10.243], [5.921, 4.308, 7.855], [8.164, 3.474, 2.784], [12.48, 4.987, 4.333], [13.859, 5.302, 7.552], [2.453, 10.793, 0.172], [6.377, 0.573, 10.092], [8.052, 11.831, 10.886], [7.769, 6.353, 14.682], [11.03, 8.424, 14.732], [11.577, 10.533, 11.613], [12.547, 1.536, 4.625], [13.672, 13.854, 11.209], [2.726, 6.591, 13.348], [2.102, 13.986, 8.929], [8.277, 2.002, 6.208], [5.881, 12.147, 14.137], [10.47, 5.478, 12.03], [4.176, 6.476, 0.488], [7.406, 9.61, 1.555], [3.515, 14.498, 12.374], [1.776, 13.765, 5.132], [10.155, 13.696, 13.212], [6.416, 7.961, 7.108], [9.501, 8.818, 9.047], [14.71, 11.035, 9.496], [9.319, 2.511, 10.108], [6.684, 11.332, 9.021], [5.038, 13.449, 10.962], [6.37, 7.777, 11.011], [12.874, 1.779, 2.335], [0.692, 14.688, 14.532], [8.21, 13.395, 2.225], [12.642, 13.907, 4.895], [3.594, 14.734, 1.389], [2.25, 4.654, 8.792], [11.766, 8.36, 6.345], [6.686, 1.196, 13.936], [11.115, 12.432, 8.363], [2.79, 6.408, 6.778]], "Te": [[4.047, 2.884, 8.9], [13.549, 13.663, 1.123], [5.54, 2.259, 11.828], [12.879, 3.792, 9.326], [9.246, 14.069, 7.87], [8.631, 11.056, 5.25], [10.892, 10.624, 3.812], [10.515, 1.327, 14.073], [4.956, 14.433, 3.776], [0.09, 9.639, 3.258], [14.679, 8.568, 8.871], [1.26, 11.061, 12.729], [10.214, 12.032, 1.454], [13.836, 7.395, 12.542], [5.758, 8.897, 3.476], [7.76, 4.019, 11.388], [14.408, 13.612, 6.652], [1.434, 8.622, 1.093]]}}, "structure_relaxed_by_dft": {"cubic_cell_side_angstrom": 14.713, "positions_angstrom": {"Ge": [[1.913, 4.131, 13.993], [10.149, 10.934, 9.78], [9.715, 3.039, 7.852], [12.33, 12.492, 12.498], [7.2, 8.967, 9.119], [4.925, 6.375, 8.168], [4.895, 13.99, 14.025], [9.9, 6.219, 14.376], [7.187, 4.103, 5.321], [11.868, 6.094, 6.378], [2.038, 11.704, 9.216], [7.875, 5.637, 2.596], [3.03, 13.554, 6.843], [6.336, 11.646, 1.316], [11.371, 6.583, 2.725]], "Se": [[0.62, 3.019, 2.633], [11.858, 1.985, 8.04], [14.276, 0.941, 12.372], [13.395, 11.608, 14.458], [3.07, 3.031, 5.314], [5.15, 2.792, 4.123], [5.203, 14.5, 6.706], [8.647, 13.532, 5.429], [5.339, 3.694, 0.327], [0.866, 3.812, 11.842], [3.451, 10.913, 10.981], [4.434, 12.047, 2.718], [1.75, 4.498, 4.17], [0.092, 4.419, 0.859], [12.332, 8.366, 1.361], [11.181, 4.883, 1.102], [5.887, 6.026, 3.769], [10.053, 1.441, 1.139], [3.301, 2.408, 0.197], [11.8, 7.124, 11.413], [1.956, 9.911, 4.59], [14.035, 8.803, 6.265], [9.72, 5.356, 7.169], [0.79, 6.161, 11.377], [9.293, 7.294, 3.575], [3.281, 11.183, 7.277], [3.522, 8.256, 4.152], [4.335, 7.079, 10.36], [5.823, 4.144, 7.948], [8.477, 3.473, 3.296], [12.751, 5.437, 4.258], [13.819, 5.298, 7.513], [3.127, 9.835, 14.594], [6.228, 0.837, 9.924], [8.155, 11.949, 10.611], [7.592, 5.984, 0.208], [10.376, 8.528, 0.019], [11.637, 10.431, 11.568], [11.816, 1.273, 4.407], [13.925, 13.656, 11.125], [3.196, 6.119, 13.72], [1.837, 14.078, 8.865], [8.153, 1.854, 6.602], [5.841, 11.834, 13.715], [10.44, 5.351, 12.176], [4.338, 5.7, 1.073], [6.829, 9.375, 1.756], [3.444, 14.438, 12.146], [1.686, 14.097, 4.984], [10.24, 13.58, 12.849], [6.472, 7.84, 7.149], [9.541, 8.691, 9.194], [14.54, 10.91, 9.516], [9.404, 2.619, 10.25], [6.782, 11.301, 8.806], [4.948, 13.462, 10.65], [6.429, 7.869, 11.074], [12.246, 1.882, 2.218], [0.598, 0.27, 14.369], [8.02, 13.207, 2.011], [12.438, 13.66, 4.614], [3.687, 14.053, 1.347], [2.135, 4.867, 8.769], [11.698, 8.489, 6.435], [6.712, 0.835, 13.878], [11.273, 12.122, 8.049], [2.852, 6.294, 7.025]], "Te": [[3.908, 2.886, 9.103], [13.344, 13.95, 0.954], [5.579, 2.253, 11.932], [12.773, 3.982, 9.394], [9.698, 14.117, 7.732], [8.727, 11.032, 5.279], [10.871, 10.58, 3.668], [10.524, 1.358, 13.437], [5.144, 0.18, 4.185], [0.201, 9.803, 2.615], [14.71, 8.52, 8.709], [1.724, 11.143, 12.913], [10.165, 12.064, 1.315], [13.81, 7.196, 12.976], [5.72, 9.669, 4.031], [7.746, 4.083, 11.466], [14.205, 13.675, 6.391], [1.509, 8.122, 0.877]]}}, "run_times": ["melt and quench on a learned NEP in LAMMPS, and an anneal on PET-MAD-S 1.6, 6 runs (100 atoms): 627 to 666 s each on 4 vCPUs (Intel Xeon).", "r²SCAN+rVV10 relaxation in VASP, 6 runs (100 atoms): 535 to 1,752 s each on 16 vCPUs (AMD EPYC, Intel Xeon).", "r²SCAN response to a field in VASP, with no result: 3,251 s on 16 vCPUs (Intel Xeon).", "r²SCAN+rVV10 elastic constants in VASP, 6 runs (100 atoms): 818 to 1,882 s each on 16 vCPUs (AMD EPYC, Intel Xeon).", "HSE06 levels in VASP, 4 runs (100 atoms): 155 to 361 s each on 16 vCPUs (AMD EPYC, Intel Xeon).", "r²SCAN optical spectrum in VASP, 4 runs (100 atoms): 382 to 1,138 s each on 16 vCPUs (AMD EPYC, Intel Xeon).", "r²SCAN response to a field in VASP, 3 runs (100 atoms): 1,126 to 4,615 s each on 16 vCPUs (AMD EPYC, Intel Xeon).", "r²SCAN+rVV10 force constants in VASP, 3 runs (100 atoms): 714 to 961 s each on 16 vCPUs (AMD EPYC)."]}